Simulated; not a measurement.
{"formula": "Y8RhPd2", "space_group": "C2/m", "property": "Bader charges", "method": {"name": "r²SCAN, with Bader's analysis of the density", "program": "our DFT code", "known_error": "In our tests on over 100 crystals, our DFT code's and VASP's mean charges of an element differed by 0.01 e in the median, and by about 0.3 e at most, in perchlorates, where our DFT code's match a calculation with all the electrons."}, "notes": ["Sites are numbered by element in the order of the structure's list, and are given only where an element's atoms differ by 0.05 e or more.", "A Bader charge is not an oxidation state: in a salt it's usually smaller, and in an alloy it also counts how the atoms share the space.", "Our own script averages the atoms' charges, and gives any maximum of the density on a bond between two like atoms of a non-metal or metalloid to those atoms.", "Electrons between the atoms, as in an electride, count as an atom's unless the density has a maximum there."], "caution": "The crystal's structure or ground state is in some doubt; see the notes after the results.", "structure": {"cell": {"a": 17.342, "b": 5.129, "c": 6.74, "beta": 105.8}, "sites": [["Y", "4i", 0.0897, 0, 0.4395], ["Y", "4i", 0.165, 0, 0.9741], ["Y", "4i", 0.2976, 0, 0.681], ["Y", "4i", 0.4663, 0, 0.2088], ["Rh", "2a", 0, 0, 0], ["Pd", "4i", 0.3115, 0, 0.2782]], "relaxed_in": "r²SCAN", "starting_structure": "a calculated one from the Alexandria database"}, "values": {"mean_charges_e": {"Y": 1.14, "Rh": -3.35, "Pd": -2.89}, "charges_of_unlike_sites_e": {"Y1": 0.85, "Y2": 1.33, "Y3": 1.19, "Y4": 1.19}, "mean_basin_volumes_Å3": {"Y": 21.0, "Rh": 43.2, "Pd": 38.7}}, "ground_state": {"method": "r²SCAN", "program": "our DFT code", "energy_above_hull_meV_per_atom": 59, "magnetic_order": "ferromagnetic"}, "notes_on_the_results": {"notes": ["The remaining notes are on the crystal's structure and ground state.", "DFT often gives a metal weak moments that the real one lacks, so this one's may not be real."]}, "run_times": {"this_property": ["Our DFT code, r²SCAN single point with Bader charges (11 atoms, 360 k-points, spin-polarised): 59 s on 16 vCPUs (AMD EPYC)."]}}